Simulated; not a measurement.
{"formula": "DyMnGe", "space_group": "Pnma", "property": "electric field gradients and quadrupole couplings", "method": {"name": "r²SCAN", "program": "our DFT code", "known_error": "In our tests on 74 crystals, none a known magnet or with a U, 83 quadrupole couplings lay typically 10% from the measured ones, but small ones can be far off, and in four salts with nearly degenerate d orbitals Fe's Mössbauer splittings were mostly 1.6 to 3 times too large."}, "notes": ["The gradients are for atoms at rest. Vzz is the tensor's principal value of largest size. A coupling is the size of eQVzz/h, for the isotope's tabulated quadrupole moment Q (Stone, IAEA, INDC(NDS)-0833, 2021).", "The gradients are those of the magnetic state, whose order, uneven filling of the orbitals or slight distortion can give a site a gradient or an asymmetry that the structure's symmetry forbids. Where it makes a site's atoms differ, the largest is given. An NQR line leaves out the hyperfine field of that order, which would split it.", "In our tests on five metals of lanthanides with 4f in the core, each relaxed in both codes, our DFT code's and VASP's gradients at atoms other than the lanthanide and Pt differed by up to a quarter, and small ones and their asymmetries by more.", "Any hyperfine field from the 4f moments of Dy is left out.", "The remaining notes are on the crystal's structure and ground state.", "Dy is calculated as trivalent, with its 4f electrons held in the core, so their moment and levels are left out. Its PAW file is pslibrary's, regenerated with an added f projector that was set by agreement with VASP.", "A non-collinear magnetic order, of which none was calculated, may be lower.", "r²SCAN can give a metal moments that are too large, or that the real one lacks, and can choose the wrong order.", "r²SCAN's large moments on Mn made several metals' volumes over 5% too large in our tests."], "caution": "Some of these results are doubtful; see the notes after them.", "structure": {"cell": {"a": 7.032, "b": 4.143, "c": 8.13}, "sites": [["Dy", "4c", 0.0222, 0.25, 0.1817], ["Mn", "4c", 0.1428, 0.25, 0.5614], ["Ge", "4c", 0.2737, 0.25, 0.8818]], "relaxed_in": "r²SCAN", "starting_structure": "a measured one from the Crystallography Open Database"}, "values": {"sites": {"Dy": {"Vzz_1e21_V_per_m2": null}, "Mn": {"Vzz_1e21_V_per_m2": 1.57, "asymmetry": 0.74, "Vzz_axis": "at 86° to its shortest bond (to Ge)", "isotope": "55Mn", "quadrupole_coupling_size_MHz": 12.5, "highest_NQR_line_MHz": 3.46}, "Ge": {"Vzz_1e21_V_per_m2": 5.28, "asymmetry": 0.22, "isotope": "73Ge", "quadrupole_coupling_size_MHz": 25.0, "highest_NQR_line_MHz": 4.15}}}, "ground_state": {"method": "r²SCAN", "program": "our DFT code", "energy_above_hull_meV_per_atom": 0, "magnetic_order_without_4f_moments": "antiferromagnetic"}, "notes_on_the_results": {"notes": ["In 10²¹ V/m², Vzz comes out as −3.66 (asymmetry 0.60) at Dy. That isn't given as a value, since the 4f electrons are frozen as a round shell, which leaves out their own gradient.", "By Löwdin's projections, Mn's d orbitals hold 5.53 electrons, and dxy + dx²−y² − (dxz + dyz)/2 − dz² is +0.07, with z along the axis of Vzz. These counts move charge from anions to cations, so they compare only between sites with like neighbours, and to about 0.03 electron. A positive imbalance makes Vzz more positive, but uneven p orbitals, which aren't counted, often outweigh it.", "At Ge, a coarser mesh of k-points may change the gradient by up to a quarter, or by 0.04 × 10²¹ V/m² where it is small."]}, "run_times": {"this_property": ["Our DFT code, r²SCAN single point with electric field gradients, 2 runs (12 atoms, spin-polarised): 63 s (360 k-points) and 2.0 min (792 k-points) on 16 vCPUs (AMD EPYC).", "Our DFT code, r²SCAN single point (12 atoms, 360 k-points, spin-polarised): 68 s on 16 vCPUs (AMD EPYC).", "Together these used 67 vCPU-minutes."]}}